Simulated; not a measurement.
{"formula": "BaAg8Se6", "space_group": "R-3", "property": "relaxed structure and formation energy", "method": {"name": "r²SCAN+rVV10", "program": "dft"}, "notes": ["A learned potential took the relaxation's first steps, and DFT finished it. No distortion of lower symmetry was looked for, except any that an order of spins or orbitals brings, so the crystal may be unstable against one.", "The hull is built from a list of measured and predicted phases of these elements, in the same method. Most of those were relaxed by a learned potential and then loosely by DFT, which in a few left the potential's cell as it was.", "In our tests the cohesive energies of 22 transition metals missed by 0.4 eV per atom on average, and a compound carries its elements' errors in proportion.", "The states at the Fermi level are averaged over about 0.1 eV.", "A label such as Ag1 counts that element's sites, in the structure's order.", "The formation energy is relative to fcc Ag, bcc Ba and trigonal Se.", "Our list of phases has no other structure of this formula, so none was compared."], "values": {"formation_energy_eV_per_atom": -0.323, "energy_above_hull_meV_per_atom": 109, "cohesive_energy_eV_per_atom": 3.24, "band_gap_eV": 0.0, "states_at_fermi_level_per_eV_per_atom": 0.72, "unenhanced_sommerfeld_coefficient_mJ_per_K2_per_mol_of_atoms": 1.69, "density_g_per_cm3": 6.66, "volume_Å3_per_atom": 24.49, "magnetic_order": "none", "dimensions_of_bonding": 3, "is_polar": false, "nearest_neighbours_Å": {"Ag–Se": 2.59, "Ba–Se": 3.25}, "neighbours": {"Ag1": "3 Se at 2.59 Å and 3 Ag at 2.95 Å", "Ag2": "4 Se (3 at 2.64 to 2.75 and 1 at 3.31 Å) and 6 Ag at 2.87 to 3.06 Å", "Ba": "6 Se at 3.25 Å [BaSe₆ octahedron]", "Se": "5 Ag (4 at 2.59 to 2.75 and 1 at 3.31 Å) and 1 Ba at 3.25 Å"}, "shortest_distances_of_other_pairs_Å": {"Ag–Ba": 3.77}, "lowest_mixture_of_other_formulas": [{"formula": "Ag2Se", "space_group": "P2_12_12_1", "share_of_atoms": 0.533, "formation_energy_eV_per_atom": -0.125, "structure_is_from": "the Materials Project"}, {"formula": "Ba2Ag8Se7", "space_group": "Pmn2_1", "share_of_atoms": 0.378, "formation_energy_eV_per_atom": -0.668, "structure_is_by_analogy": true}, {"formula": "BaSe3", "space_group": "P-42_1m", "share_of_atoms": 0.089, "formation_energy_eV_per_atom": -1.266, "structure_is_from": "the Materials Project"}], "energy_above_that_mixture_meV_per_atom": 109}, "structure": {"cell": {"a": 7.324, "c": 23.725}, "sites": [["Ag", "6c", 0, 0, 0.4218], ["Ag", "18f", 0.036, 0.2575, 0.1402], ["Ba", "3a", 0, 0, 0], ["Se", "18f", -0.0024, 0.705, 0.7483]], "relaxed_in": "r²SCAN+rVV10", "before_relaxation": {"source": "a calculated one from the Alexandria database", "space_group": "R-3", "cell": {"a": 7.542, "c": 24.362}, "sites": [["Ag", "6c", 0, 0, 0.4288], ["Ag", "18f", 0.0309, 0.2546, 0.1408], ["Ba", "3a", 0, 0, 0], ["Se", "18f", 0.0007, 0.6936, 0.7503]]}}, "notes_on_the_results": {"notes": ["Through its 3 Se, Ag1 shares edges with 3 Ag, and corners with 6 Ag (Ag–Se–Ag 88 to 136°) and 3 Ba. Through its 4 Se, Ag2 shares edges with 4 Ag and 1 Ba, and corners with 8 Ag (Ag–Se–Ag 69 to 136°) and 2 Ba. Through its 6 Se, Ba shares edges with 6 Ag, and corners with 18 Ag.", "No lower state came from starting with parallel or opposed spins.", "Its Fermi level lies about 0.5 eV below a gap of about 0.8 eV, with 2 holes between them for every 15 atoms."], "on_the_method": {"known_error": "On compounds with a large volume per atom in our tests, it missed measured formation enthalpies by 0.06 eV per atom and volumes by 1.7% on average. Its competing phases and elements may have used any of our builds. Put on one zero, their energies agreed within 0.13 meV per atom in nine of ten, but about one magnetic run in fifty ended in another state."}}, "run_times": {"relaxation_and_ground_state": ["The learned potential PET-MAD, first guess at the structure, which DFT may not use (15 atoms): 13 s on 4 vCPUs (Intel Xeon).", "r²SCAN+rVV10 single point (15 atoms, 25 k-points, spin-polarised): 27 s on 4 vCPUs (Intel Xeon).", "r²SCAN+rVV10 single point, 10 runs: from 7 s (15 atoms, 100 k-points, light settings) to 58 s (15 atoms, 100 k-points, spin-polarised, light settings) on 16 vCPUs, summing to 3.6 min.", "r²SCAN+rVV10 relaxation (15 atoms, 100 k-points, 8 steps): 29 s on 16 vCPUs (Intel Xeon).", "r²SCAN+rVV10 single point with band energies (15 atoms, 162 k-points, bands at 112 k-points): 31 s on 16 vCPUs (Intel Xeon).", "Together these used 77 vCPU-minutes."]}}